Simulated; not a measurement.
{"formula": "Ca2Ir4Ge3As", "space_group": "P-4m2", "property": "electric field gradients and quadrupole couplings", "method": {"name": "r²SCAN", "program": "dft", "known_error": "These runs use's own PAW data, which differ from the ground state's."}, "notes": ["The gradients are for atoms at rest. Vzz is the tensor's principal value of largest size. A coupling is the size of eQVzz/h, for the isotope's tabulated quadrupole moment Q (Stone, IAEA, INDC(NDS)-0833, 2021). A site's number counts its element's sites in the structure's order.", "Spin–orbit coupling is left out, which can move the gradients at and beside Ir. In our tests it moved some heavy elements' by next to nothing, and Bi's in Bi₂Se₃ by over half."], "caution": "Some of these results are doubtful; see the notes after them.", "values": {"sites": {"Ca": {"Vzz_1e21_V_per_m2": 0.71, "asymmetry": 0.68, "isotope": "43Ca", "quadrupole_coupling_size_MHz": 0.705, "highest_NQR_line_MHz": 0.144}, "Ir1": {"Vzz_1e21_V_per_m2": 12.8, "asymmetry": 0.0, "Vzz_axis": "along c", "isotope": "191Ir", "quadrupole_coupling_size_MHz": 253, "highest_NQR_line_MHz": 126}, "Ir2": {"Vzz_1e21_V_per_m2": 13.3, "asymmetry": 0.0, "Vzz_axis": "along c", "isotope": "191Ir", "quadrupole_coupling_size_MHz": 263, "highest_NQR_line_MHz": 132}, "Ir3": {"Vzz_1e21_V_per_m2": -12.4, "asymmetry": 0.99, "isotope": "191Ir", "quadrupole_coupling_size_MHz": 244, "highest_NQR_line_MHz": 140}, "Ge1": {"Vzz_1e21_V_per_m2": -5.82, "asymmetry": 0.0, "isotope": "73Ge", "quadrupole_coupling_size_MHz": 27.6, "highest_NQR_line_MHz": 4.6}, "Ge2": {"Vzz_1e21_V_per_m2": -5.51, "asymmetry": 0.05, "isotope": "73Ge", "quadrupole_coupling_size_MHz": 26.1, "highest_NQR_line_MHz": 4.35}, "As": {"Vzz_1e21_V_per_m2": -6.41, "asymmetry": 0.0, "isotope": "75As", "quadrupole_coupling_size_MHz": 48.2, "highest_NQR_line_MHz": 24.1}}}, "structure": {"cell": {"a": 4.253, "c": 9.962}, "sites": [["Ca", "2g", 0, 0.5, 0.2512], ["Ir", "1a", 0, 0, 0], ["Ir", "1b", 0.5, 0.5, 0], ["Ir", "2g", 0, 0.5, 0.6241], ["Ge", "1c", 0.5, 0.5, 0.5], ["Ge", "2g", 0, 0.5, 0.8704], ["As", "1d", 0, 0, 0.5]], "relaxed_in": "r²SCAN", "starting_structure": "a calculated one from the Alexandria database"}, "ground_state": {"method": "r²SCAN", "program": "dft", "energy_above_hull_meV_per_atom": 49, "magnetic_order": "none"}, "notes_on_the_results": {"notes": ["By Löwdin's projections in the DFT code, Ir1's d orbitals hold 8.14 electrons, and dxy + dx²−y² − (dxz + dyz)/2 − dz² is −0.27, with z along the axis of Vzz; Ir2's d orbitals hold 8.14 electrons, and dxy + dx²−y² − (dxz + dyz)/2 − dz² is −0.26, with z along the axis of Vzz; Ir3's d orbitals hold 8.16 electrons, and dxy + dx²−y² − (dxz + dyz)/2 − dz² is −0.08, with z along the axis of Vzz. These counts move charge from anions to cations, so they compare only between sites with like neighbours, and to about 0.03 electron. A positive imbalance makes Vzz more positive, but uneven p orbitals, which aren't counted, often outweigh it.", "The gradient at Ir1, Ir2 and Ir3 is less sure than the known error says.", "At Ca, Ge1, Ge2 and As, a coarser mesh of k-points may change the gradient by up to a quarter, or by 0.04 × 10²¹ V/m² where it is small.", "Where the asymmetry is near 1, Vzz's sign and axis say little."]}, "run_times": {"this_property": ["r²SCAN single point with electric field gradients (10 atoms, 2,250 k-points): 3.3 min on 4 vCPUs (Intel Xeon).", "r²SCAN single point with electric field gradients on a coarser k-mesh as a check (10 atoms, 1,024 k-points): 2.2 min on 4 vCPUs (Intel Xeon).", "r²SCAN single point (10 atoms, 486 k-points): 36 s on 4 vCPUs (AMD EPYC).", "Together these used 24 vCPU-minutes."]}}